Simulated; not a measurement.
{"formula": "V2Ir9Zn", "space_group": "P4/mmm", "property": "relaxed structure and formation energy", "method": {"name": "r²SCAN", "program": "dft", "known_error": "On alloys and other crystals with few anions or none in our tests, it missed measured formation enthalpies by 0.05 eV per atom and volumes by 1.5% on average. Its competing phases and elements may have used any of our builds. Put on one zero, their energies agreed within 0.13 meV per atom in nine of ten, but about one magnetic run in fifty ended in another state."}, "notes": ["A learned potential took the relaxation's first steps, and DFT finished it. No distortion of lower symmetry was looked for, except any that an order of spins or orbitals brings, so the crystal may be unstable against one.", "The values with spin–orbit coupling rest on a further run, with no atom moved. All the others leave it out.", "The hull is built from a list of measured and predicted phases of these elements, in the same method. Most of those were relaxed by a learned potential and then loosely by DFT, which in a few left the potential's cell as it was.", "In our tests the cohesive energies of 22 transition metals missed by 0.4 eV per atom on average, and a compound carries its elements' errors in proportion.", "The states at the Fermi level are averaged over about 0.1 eV.", "A label such as Ir1 counts that element's sites, in the structure's order.", "The formation energy is relative to bcc V, fcc Ir and hcp Zn.", "Our list of phases has no other structure of this formula, so none was compared."], "structure": {"cell": {"a": 3.82, "c": 11.444}, "sites": [["V", "2g", 0, 0, 0.3272], ["Ir", "1c", 0.5, 0.5, 0], ["Ir", "2e", 0, 0.5, 0.5], ["Ir", "2h", 0.5, 0.5, 0.3358], ["Ir", "4i", 0, 0.5, 0.1726], ["Zn", "1a", 0, 0, 0]], "relaxed_in": "r²SCAN", "before_relaxation": {"source": "a calculated one from the Alexandria database", "space_group": "P4/mmm", "cell": {"a": 3.847, "c": 11.557}, "sites": [["V", "2g", 0, 0, 0.3277], ["Ir", "1c", 0.5, 0.5, 0], ["Ir", "2e", 0, 0.5, 0.5], ["Ir", "2h", 0.5, 0.5, 0.3361], ["Ir", "4i", 0, 0.5, 0.1727], ["Zn", "1a", 0, 0, 0]]}}, "values": {"formation_energy_eV_per_atom": -0.379, "energy_above_hull_meV_per_atom": 31, "cohesive_energy_eV_per_atom": 6.62, "band_gap_eV": 0.0, "states_at_fermi_level_per_eV_per_atom": 0.73, "unenhanced_sommerfeld_coefficient_mJ_per_K2_per_mol_of_atoms": 1.72, "density_g_per_cm3": 18.87, "volume_Å3_per_atom": 13.92, "magnetic_order": "none", "formation_energy_with_spin_orbit_eV_per_atom": -0.377, "band_gap_with_spin_orbit_eV": 0.0, "states_at_fermi_level_with_spin_orbit_per_eV_per_atom": 0.76, "dimensions_of_bonding": 3, "is_polar": false, "nearest_neighbours_Å": {"V–Ir": 2.6, "Ir–Ir": 2.67, "Ir–Zn": 2.7}, "neighbours": {"V": "12 Ir (4 at 2.60, 4 at 2.70 and 4 at 2.75 Å) [cuboctahedron]", "Ir1": "4 Zn at 2.70 Å and 8 Ir at 2.75 Å [cuboctahedron]", "Ir2": "8 Ir (4 at 2.68 and 4 at 2.70 Å) and 4 V at 2.75 Å [cuboctahedron]", "Ir3": "8 Ir (4 at 2.67 and 4 at 2.68 Å) and 4 V at 2.70 Å [cuboctahedron]", "Ir4": "2 V at 2.60 Å, 8 Ir (2 at 2.67, 4 at 2.70 and 2 at 2.75 Å) and 2 Zn at 2.75 Å [cuboctahedron]", "Zn": "12 Ir (4 at 2.70 and 8 at 2.75 Å) [cuboctahedron]"}, "shortest_distances_of_other_pairs_Å": {"V–Zn": 3.74, "V–V": 3.82, "Zn–Zn": 3.82}, "lowest_mixture_of_other_formulas": [{"formula": "VIr3", "space_group": "P6_3/mmc", "share_of_atoms": 0.667, "formation_energy_eV_per_atom": -0.554, "structure_is_from": "the Materials Project"}, {"formula": "Ir3Zn", "space_group": "Imm2", "share_of_atoms": 0.333, "formation_energy_eV_per_atom": -0.122, "structure_is_from": "OQMD"}], "energy_above_that_mixture_meV_per_atom": 31}, "notes_on_the_results": {"notes": ["The VIr₃ in the mixture lies 19 meV per atom below a measured form, which is in space group Pm-3m (COD 1538096).", "No lower state came from starting with parallel or opposed spins."]}, "run_times": {"relaxation_and_ground_state": ["The learned potential PET-OMat, first guess at the structure, which DFT may not use (12 atoms): 7 s on 4 vCPUs (Intel Xeon).", "r²SCAN single point, 6 runs (12 atoms): from 11 s (256 k-points, light settings) to 21 s (256 k-points, spin-polarised, light settings) on 4 vCPUs, summing to 93 s.", "r²SCAN single point, 3 runs (24 atoms, 128 k-points, spin-polarised, light settings): 8 to 25 s each on 16 vCPUs, summing to 49 s.", "r²SCAN relaxation (12 atoms, 256 k-points, 5 steps): 5 s on 16 vCPUs (AMD EPYC).", "r²SCAN single point with band energies (12 atoms, 256 k-points, bands at 126 k-points): 17 s on 16 vCPUs (Intel Xeon).", "r²SCAN single point with density of states (12 atoms, 128 k-points, 1,024-point k-mesh for the density of states): 19 s on 4 vCPUs (AMD EPYC).", "r²SCAN+SOC single point with density of states (12 atoms, 128 k-points, 1,024-point k-mesh for the density of states): 32 s on 16 vCPUs (AMD EPYC).", "Together these used 35 vCPU-minutes."]}}